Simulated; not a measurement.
{"formula": "Zr3C2", "space_group": "R-3m", "property": "magnetic moments under pressure", "method": {"name": "r²SCAN, from cells of slightly less and more volume with the shape and atoms relaxed, at 0 K", "program": "dft", "known_error": "In our tests of r²SCAN on three strongly magnetic metals, the net moment's fall with pressure was within 12% of the measured one in two of them, but three times too small in YFe₂, and in 29 crystals whose d ln m/d ln V was 1 or more, another meta-GGA found no magnetic order in half, and typically differed by a factor of two in the rest."}, "caution": "The crystal's structure or ground state is in some doubt; see the notes after the results.", "structure": {"cell": {"a": 3.337, "c": 24.456}, "sites": [["Zr", "3a", 0, 0, 0], ["Zr", "6c", 0, 0, 0.2271], ["C", "6c", 0, 0, 0.391]], "relaxed_in": "r²SCAN", "starting_structure": "a calculated one, made by putting other elements into a structure from the Materials Project or the Crystallography Open Database and relaxing it with the learned potential PET-OMat"}, "values": {"log_moment_slope_with_log_volume": 0.02, "hydrostatic_bulk_modulus_GPa": 141}, "ground_state": {"method": "r²SCAN", "program": "dft", "energy_above_hull_meV_per_atom": 33, "magnetic_order": "antiferromagnetic"}, "notes_on_the_results": {"notes": ["With 2% less and more volume (steps of 0.02 in ln V), and the shape and atoms relaxed, in the same magnetic order, the pressure changes by +2.96 and −2.69 GPa, which is a bulk modulus of 141 GPa. Each 1% of volume changes a by 0.28% and c by 0.44%.", "The integral of the spin density's size, which is 0.20 μB per atom, changes by +0.09% when squeezed and by +0.18% when stretched, so d ln m/d ln V is 0.02.", "The remaining notes are on the crystal's structure and ground state.", "The crystal lies 33 meV per atom above another structure of this formula, one from OQMD in space group Fddd.", "Only some starts reach its moments, and DFT often gives such a metal moments that the real one lacks, so this one's may not be real."]}, "run_times": {"this_property": ["r²SCAN relaxation in a fixed cell, 5 runs (5 atoms, 1,250 k-points, spin-polarised): from 14 s (1 step) to 30 s (4 steps) on 16 vCPUs (AMD EPYC), summing to 1.8 min."]}}